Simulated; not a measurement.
{"formula": "MnSn(PO4)2", "space_group": "P2_1/m", "property": "electric field gradients and quadrupole couplings", "method": {"name": "r²SCAN+U (U = 1.7 eV on Mn)", "program": "dft", "known_error": "In our tests on 74 crystals, none a known magnet or with a U, 83 quadrupole couplings lay typically 10% from the measured ones, but small ones can be far off, and in four salts with nearly degenerate d orbitals Fe's Mössbauer splittings were mostly 1.6 to 3 times too large."}, "notes": ["The gradients are for atoms at rest. Vzz is the tensor's principal value of largest size. A coupling is the size of eQVzz/h, for the isotope's tabulated quadrupole moment Q (Stone, IAEA, INDC(NDS)-0833, 2021). A site's number counts its element's sites in the structure's order.", "Spin–orbit coupling is left out, which can move the gradients at and beside Sn. In our tests it moved some heavy elements' by next to nothing, and Bi's in Bi₂Se₃ by over half.", "The gradients are those of the magnetic state, whose order, uneven filling of the orbitals or slight distortion can give a site a gradient or an asymmetry that the structure's symmetry forbids. Where it makes a site's atoms differ, the largest is given. An NQR line leaves out the hyperfine field of that order, which would split it.", "The remaining notes are on the crystal's structure and ground state.", "In our tests on oxides of divalent Mn or Ni, the gap in r²SCAN with a U was mostly too narrow, by up to 1.8 eV.", "r²SCAN+U can choose the wrong magnetic order, or give one to a crystal that really has none."], "caution": "Some of these results are doubtful; see the notes after them.", "structure": {"cell": {"a": 4.952, "b": 5.975, "c": 10.026, "beta": 90.64}, "sites": [["Mn", "2e", 0.0724, 0.25, 0.2234], ["Sn", "2e", 0.435, 0.25, 0.7189], ["P", "2e", 0.6069, 0.25, 0.4129], ["P", "2e", 0.8677, 0.25, 0.9042], ["O", "2e", 0.1675, 0.25, 0.8667], ["O", "2e", 0.307, 0.25, 0.395], ["O", "2e", 0.6865, 0.25, 0.5621], ["O", "2e", 0.8407, 0.25, 0.0521], ["O", "4f", 0.2864, 0.5523, 0.1676], ["O", "4f", 0.253, 0.5459, 0.6569]], "relaxed_in": "r²SCAN+U (U = 1.7 eV on Mn)", "starting_structure": "a calculated one from the Materials Project"}, "values": {"sites": {"Mn": {"Vzz_1e21_V_per_m2": -6.62, "asymmetry": 0.54, "Vzz_axis": "towards a neighbouring O", "isotope": "55Mn", "quadrupole_coupling_size_MHz": 52.9, "highest_NQR_line_MHz": 15.1}, "Sn": {"Vzz_1e21_V_per_m2": 8.68, "asymmetry": 0.77}, "P1": {"Vzz_1e21_V_per_m2": -2.59, "asymmetry": 0.49}, "P2": {"Vzz_1e21_V_per_m2": -3.91, "asymmetry": 0.33}, "O1": {"Vzz_1e21_V_per_m2": 12.6, "asymmetry": 0.2, "isotope": "17O", "quadrupole_coupling_size_MHz": 7.8, "highest_NQR_line_MHz": 2.32}, "O2": {"Vzz_1e21_V_per_m2": 8.45, "asymmetry": 0.21, "isotope": "17O", "quadrupole_coupling_size_MHz": 5.23, "highest_NQR_line_MHz": 1.55}, "O3": {"Vzz_1e21_V_per_m2": 11.3, "asymmetry": 0.5, "isotope": "17O", "quadrupole_coupling_size_MHz": 7.0, "highest_NQR_line_MHz": 2.01}, "O4": {"Vzz_1e21_V_per_m2": 9.28, "asymmetry": 0.01, "isotope": "17O", "quadrupole_coupling_size_MHz": 5.74, "highest_NQR_line_MHz": 1.72}, "O5": {"Vzz_1e21_V_per_m2": -8.39, "asymmetry": 0.98, "isotope": "17O", "quadrupole_coupling_size_MHz": 5.19, "highest_NQR_line_MHz": 1.38}, "O6": {"Vzz_1e21_V_per_m2": 10.6, "asymmetry": 0.71, "isotope": "17O", "quadrupole_coupling_size_MHz": 6.56, "highest_NQR_line_MHz": 1.82}}}, "ground_state": {"method": "r²SCAN+U", "program": "dft", "energy_above_hull_meV_per_atom": 32, "magnetic_order": "antiferromagnetic"}, "notes_on_the_results": {"notes": ["By Löwdin's projections, Mn's d orbitals hold 5.19 electrons, and dxy + dx²−y² − (dxz + dyz)/2 − dz² is −0.03, with z along the axis of Vzz. These counts move charge from anions to cations, so they compare only between sites with like neighbours, and to about 0.03 electron. A positive imbalance makes Vzz more positive, but uneven p orbitals, which aren't counted, often outweigh it.", "Where the asymmetry is near 1, Vzz's sign and axis say little."]}, "run_times": {"this_property": ["r²SCAN+U single point with electric field gradients (48 atoms, 64 k-points, spin-polarised): 1.8 min on 16 vCPUs (AMD EPYC).", "r²SCAN+U single point (48 atoms, 64 k-points, spin-polarised): 2.1 min on 16 vCPUs (AMD EPYC).", "Together these used 63 vCPU-minutes."]}}